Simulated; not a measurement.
{"formula": "HfTiON2", "space_group": "I4mm", "property": "spin–orbit splittings at the band edges", "method": {"name": "r²SCAN with spin–orbit coupling", "program": "dft", "known_error": "In our tests on 11 semiconductors with no atom heavier than tellurium, r²SCAN's split-off energies were typically 5% under the measured ones (in Carrier and Wei, arXiv:cond-mat/0403409), while its gaps are usually too narrow, and its spin splittings have had only one test against measurement (Sakano et al., arXiv:1205.3005)."}, "notes": ["The bands, and so the gap, were made self-consistent with spin–orbit coupling, with no atom moved.", "Coordinates of k are in the reciprocal axes of the conventional cell.", "The remaining notes are on the crystal's structure and ground state.", "The gap in r²SCAN is typically 20 to 30% too narrow, by our tests."], "values": {"r²SCAN_gap_without_the_coupling_eV": 1.38, "r²SCAN_gap_with_the_coupling_eV": 1.38, "valence_top_at": "near k = (0.24, 0.24, 0.98)", "conduction_bottom_at": "Γ", "valence_spin_splitting_meV": 8, "conduction_spin_splitting_meV": 0, "conduction_spin_splitting_coefficient_α_eV_Å": 0.07}, "structure": {"cell": {"a": 3.882, "c": 10.405}, "sites": [["Hf", "2a", 0, 0, 0], ["Ti", "2a", 0, 0, 0.3604], ["O", "2a", 0, 0, 0.189], ["N", "4b", 0, 0.5, 0.4233]], "relaxed_in": "r²SCAN", "starting_structure": "a calculated one from the Open Quantum Materials Database"}, "ground_state": {"method": "r²SCAN", "program": "dft", "energy_above_hull_meV_per_atom": 116, "magnetic_order": "none"}, "notes_on_the_results": {"notes": ["Without the coupling, neither edge is a threefold level that lies clear of the other bands, so no split-off energy is given.", "Spins at the valence edge: the band's two branches lie 8.2 meV apart. The edge is a valley away from the k-points at which time reversal makes them meet, so it has no linear coefficient. Of such points the band comes nearest to the edge at Γ, 336 meV lower, near which its branches part by 2αk, with α of 0.07 eV Å across [0 0 1] and next to nothing along it.", "Spins at the conduction edge: the band's two branches lie within 1 meV of each other. Near Γ they part by 2αk, with a linear coefficient α of 0.07 eV Å across [0 0 1] and next to nothing along it. The spins circle round the point at right angles to k, in Rashba's pattern. Their component along any one axis makes up at most 50% of their squared length, with each direction of k weighted by its splitting squared. Rashba's pattern makes up 100% of the spins' squared length, with the same weights.", "The remaining notes are on the crystal's structure and ground state.", "The crystal's relaxation began in space group Cm with 5 atoms in the primitive cell, and ended within 0.03 Å of the higher symmetry of space group I4mm."]}, "run_times": {"this_property": ["r²SCAN+SOC single point with band energies (5 atoms, 147 k-points, with a search for the band edges over many further k-points): 21 s on 16 vCPUs (Intel Xeon)."]}}